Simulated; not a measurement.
{"series": "on bare β-Si₃N₄(0001): M(NMe₂)₄ dissociates at its bond to NMe₂", "what_changes": "the central atom M", "about": "These values are gathered from the members' own records, and the series may have further members that aren't given here. A pair of members is compared in the methods that have both. The methods disagree on it if two put it in opposite orders, each by more than any stated margin, and it's otherwise too close to tell if one is within that margin. Signs are counted likewise. A percentage is null where the mean size is within the margin. Agreement between methods doesn't show that they're right.", "quantities": [{"quantity": "the barrier from the lowest earlier minimum on the surface to the saddle, in eV", "methods_and_checks": ["Plane-wave PAW DFT on slabs in VASP 6.6.1, with no zero-point terms. A learned potential proposed the structures, r²SCAN+rVV10 converged them, and any other method is a single point on those. This sort of step missed our check against measurements. Against 2 measured activation energies of water's and methanol's sticking on Si(001), with zero-point terms added, r²SCAN+rVV10 was off by 0.45 eV on average (123% of their mean size), and too low in each. On the same structures the error was 0.27 eV (74%) in HSE06-D3(BJ), 0.33 eV (92%) in rev-vdW-DF2, 0.15 eV (40%) in RPBE. An apparent activation energy of sticking is only a rough measure of the saddle's energy from the gas. No precursor was checked. These checks, and any counts of repeated searches, are from calculations in our DFT code, another code. On our DFT code's structures for 81 cases, VASP's barriers and energies differed from that code's by a mean 0.016 eV in r²SCAN+rVV10 (1.4% of their mean size), by 0.009 eV or less in HSE06-D3(BJ) and RPBE (under 1%), and by 0.031 eV in rev-vdW-DF2 (3%). In the 38 quickest of 64 cases that were repeated whole, r²SCAN+rVV10's values differed by a median 0.013 eV (1%). But three of those searches ended with another path or site, and had values up to fourfold, or 1.5 eV, apart. RPBE has no dispersion term, so can put a state that dispersion binds, as it does a large adsorbed molecule, far too high. The methods' agreement is therefore also counted without it."], "members": [{"member": "Sn", "note": "Only a later part of the step has a saddle."}, {"member": "Ti", "note": "Its own record lists a doubt.", "r²SCAN+rVV10": 0.93, "HSE06-D3(BJ)": 0.92, "rev-vdW-DF2": 0.88, "RPBE": 0.85}, {"member": "Zr", "note": "Its own record lists a doubt.", "r²SCAN+rVV10": 0.16, "HSE06-D3(BJ)": 0.17, "rev-vdW-DF2": 0.17, "RPBE": 0.21}], "agreement": {"margin": 0.03, "all methods but RPBE": {"on_each_member's_sign": {"agree": 2, "disagree": 0}, "on_each_pair's_order": {"agree": 1, "disagree": 0}}, "all methods": {"on_each_member's_sign": {"agree": 2, "disagree": 0}, "on_each_pair's_order": {"agree": 1, "disagree": 0}}, "HSE06-D3(BJ) against r²SCAN+rVV10": {"on_each_member's_sign": {"agree": 2, "disagree": 0}, "on_each_pair's_order": {"agree": 1, "disagree": 0}, "mean_difference": 0.0, "mean_absolute_difference_as_percent_of_the_mean_size": 1.8, "mean_absolute_difference_in_changes_between_members_as_percent_of_their_mean_size": 2.6}, "rev-vdW-DF2 against r²SCAN+rVV10": {"on_each_member's_sign": {"agree": 2, "disagree": 0}, "on_each_pair's_order": {"agree": 1, "disagree": 0}, "mean_difference": -0.02, "mean_absolute_difference_as_percent_of_the_mean_size": 5.5, "mean_absolute_difference_in_changes_between_members_as_percent_of_their_mean_size": 7.8}, "RPBE against r²SCAN+rVV10": {"on_each_member's_sign": {"agree": 2, "disagree": 0}, "on_each_pair's_order": {"agree": 1, "disagree": 0}, "mean_difference": -0.015, "mean_absolute_difference_as_percent_of_the_mean_size": 11.9, "mean_absolute_difference_in_changes_between_members_as_percent_of_their_mean_size": 16.9}}}, {"quantity": "the largest rise on the whole way from the reactants to the products, any desorption included, in eV", "methods_and_checks": ["Plane-wave PAW DFT on slabs in VASP 6.6.1, with no zero-point terms. A learned potential proposed the structures, r²SCAN+rVV10 converged them, and any other method is a single point on those. This sort of step missed our check against measurements. Against 2 measured activation energies of water's and methanol's sticking on Si(001), with zero-point terms added, r²SCAN+rVV10 was off by 0.45 eV on average (123% of their mean size), and too low in each. On the same structures the error was 0.27 eV (74%) in HSE06-D3(BJ), 0.33 eV (92%) in rev-vdW-DF2, 0.15 eV (40%) in RPBE. An apparent activation energy of sticking is only a rough measure of the saddle's energy from the gas. No precursor was checked. These checks, and any counts of repeated searches, are from calculations in our DFT code, another code. On our DFT code's structures for 81 cases, VASP's barriers and energies differed from that code's by a mean 0.016 eV in r²SCAN+rVV10 (1.4% of their mean size), by 0.009 eV or less in HSE06-D3(BJ) and RPBE (under 1%), and by 0.031 eV in rev-vdW-DF2 (3%). In the 38 quickest of 64 cases that were repeated whole, r²SCAN+rVV10's values differed by a median 0.013 eV (1%). But three of those searches ended with another path or site, and had values up to fourfold, or 1.5 eV, apart. RPBE has no dispersion term, so can put a state that dispersion binds, as it does a large adsorbed molecule, far too high. The methods' agreement is therefore also counted without it."], "members": [{"member": "Sn", "note": "Only a later part of the step has a saddle."}, {"member": "Ti", "note": "Its own record lists a doubt.", "r²SCAN+rVV10": 0.93, "HSE06-D3(BJ)": 0.92, "rev-vdW-DF2": 0.88, "RPBE": 0.85}, {"member": "Zr", "note": "Its own record lists a doubt.", "r²SCAN+rVV10": 0.16, "HSE06-D3(BJ)": 0.17, "rev-vdW-DF2": 0.17, "RPBE": 0.21}], "agreement": {"margin": 0.03, "all methods but RPBE": {"on_each_member's_sign": {"agree": 2, "disagree": 0}, "on_each_pair's_order": {"agree": 1, "disagree": 0}}, "all methods": {"on_each_member's_sign": {"agree": 2, "disagree": 0}, "on_each_pair's_order": {"agree": 1, "disagree": 0}}, "HSE06-D3(BJ) against r²SCAN+rVV10": {"on_each_member's_sign": {"agree": 2, "disagree": 0}, "on_each_pair's_order": {"agree": 1, "disagree": 0}, "mean_difference": 0.0, "mean_absolute_difference_as_percent_of_the_mean_size": 1.8, "mean_absolute_difference_in_changes_between_members_as_percent_of_their_mean_size": 2.6}, "rev-vdW-DF2 against r²SCAN+rVV10": {"on_each_member's_sign": {"agree": 2, "disagree": 0}, "on_each_pair's_order": {"agree": 1, "disagree": 0}, "mean_difference": -0.02, "mean_absolute_difference_as_percent_of_the_mean_size": 5.5, "mean_absolute_difference_in_changes_between_members_as_percent_of_their_mean_size": 7.8}, "RPBE against r²SCAN+rVV10": {"on_each_member's_sign": {"agree": 2, "disagree": 0}, "on_each_pair's_order": {"agree": 1, "disagree": 0}, "mean_difference": -0.015, "mean_absolute_difference_as_percent_of_the_mean_size": 11.9, "mean_absolute_difference_in_changes_between_members_as_percent_of_their_mean_size": 16.9}}}, {"quantity": "the saddle's energy from the gas, in eV", "methods_and_checks": ["Plane-wave PAW DFT on slabs in VASP 6.6.1, with no zero-point terms. A learned potential proposed the structures, r²SCAN+rVV10 converged them, and any other method is a single point on those. This sort of step missed our check against measurements. Against 2 measured activation energies of water's and methanol's sticking on Si(001), with zero-point terms added, r²SCAN+rVV10 was off by 0.45 eV on average (123% of their mean size), and too low in each. On the same structures the error was 0.27 eV (74%) in HSE06-D3(BJ), 0.33 eV (92%) in rev-vdW-DF2, 0.15 eV (40%) in RPBE. An apparent activation energy of sticking is only a rough measure of the saddle's energy from the gas. No precursor was checked. These checks, and any counts of repeated searches, are from calculations in our DFT code, another code. On our DFT code's structures for 81 cases, VASP's barriers and energies differed from that code's by a mean 0.016 eV in r²SCAN+rVV10 (1.4% of their mean size), by 0.009 eV or less in HSE06-D3(BJ) and RPBE (under 1%), and by 0.031 eV in rev-vdW-DF2 (3%). In the 38 quickest of 64 cases that were repeated whole, r²SCAN+rVV10's values differed by a median 0.013 eV (1%). But three of those searches ended with another path or site, and had values up to fourfold, or 1.5 eV, apart. RPBE has no dispersion term, so can put a state that dispersion binds, as it does a large adsorbed molecule, far too high. The methods' agreement is therefore also counted without it."], "members": [{"member": "Sn", "note": "Only a later part of the step has a saddle."}, {"member": "Ti", "note": "Its own record lists a doubt.", "r²SCAN+rVV10": -5.01, "HSE06-D3(BJ)": -5.29, "rev-vdW-DF2": -4.54, "RPBE": -1.46}, {"member": "Zr", "note": "Its own record lists a doubt.", "r²SCAN+rVV10": -6.54, "HSE06-D3(BJ)": -6.76, "rev-vdW-DF2": -5.84, "RPBE": -2.36}], "agreement": {"margin": 0.03, "all methods but RPBE": {"on_each_member's_sign": {"agree": 2, "disagree": 0}, "on_each_pair's_order": {"agree": 1, "disagree": 0}}, "all methods": {"on_each_member's_sign": {"agree": 2, "disagree": 0}, "on_each_pair's_order": {"agree": 1, "disagree": 0}}, "HSE06-D3(BJ) against r²SCAN+rVV10": {"on_each_member's_sign": {"agree": 2, "disagree": 0}, "on_each_pair's_order": {"agree": 1, "disagree": 0}, "mean_difference": -0.25, "mean_absolute_difference_as_percent_of_the_mean_size": 4.3, "mean_absolute_difference_in_changes_between_members_as_percent_of_their_mean_size": 3.9}, "rev-vdW-DF2 against r²SCAN+rVV10": {"on_each_member's_sign": {"agree": 2, "disagree": 0}, "on_each_pair's_order": {"agree": 1, "disagree": 0}, "mean_difference": 0.585, "mean_absolute_difference_as_percent_of_the_mean_size": 10.1, "mean_absolute_difference_in_changes_between_members_as_percent_of_their_mean_size": 15.0}, "RPBE against r²SCAN+rVV10": {"on_each_member's_sign": {"agree": 2, "disagree": 0}, "on_each_pair's_order": {"agree": 1, "disagree": 0}, "mean_difference": 3.86, "mean_absolute_difference_as_percent_of_the_mean_size": 66.9, "mean_absolute_difference_in_changes_between_members_as_percent_of_their_mean_size": 41.2}}}, {"quantity": "the adsorption energy, in eV", "methods_and_checks": ["Plane-wave PAW DFT on slabs in VASP 6.6.1, with no zero-point terms. A learned potential proposed the structures, r²SCAN+rVV10 converged them, and any other method is a single point on those. This sort of step missed our check against measurements. Against 2 measured activation energies of water's and methanol's sticking on Si(001), with zero-point terms added, r²SCAN+rVV10 was off by 0.45 eV on average (123% of their mean size), and too low in each. On the same structures the error was 0.27 eV (74%) in HSE06-D3(BJ), 0.33 eV (92%) in rev-vdW-DF2, 0.15 eV (40%) in RPBE. An apparent activation energy of sticking is only a rough measure of the saddle's energy from the gas. No precursor was checked. These checks, and any counts of repeated searches, are from calculations in our DFT code, another code. On our DFT code's structures for 81 cases, VASP's barriers and energies differed from that code's by a mean 0.016 eV in r²SCAN+rVV10 (1.4% of their mean size), by 0.009 eV or less in HSE06-D3(BJ) and RPBE (under 1%), and by 0.031 eV in rev-vdW-DF2 (3%). In the 38 quickest of 64 cases that were repeated whole, r²SCAN+rVV10's values differed by a median 0.013 eV (1%). But three of those searches ended with another path or site, and had values up to fourfold, or 1.5 eV, apart. RPBE has no dispersion term, so can put a state that dispersion binds, as it does a large adsorbed molecule, far too high. The methods' agreement is therefore also counted without it."], "members": [{"member": "Sn", "note": "Its own record lists a doubt. Its path starts with one bond already parted, for which no saddle was located.", "r²SCAN+rVV10": -6.53, "HSE06-D3(BJ)": -6.77, "rev-vdW-DF2": -6.1, "RPBE": -3.1}, {"member": "Ti", "note": "Its own record lists a doubt.", "r²SCAN+rVV10": -5.94, "HSE06-D3(BJ)": -6.21, "rev-vdW-DF2": -5.41, "RPBE": -2.3}, {"member": "Zr", "note": "Its own record lists a doubt.", "r²SCAN+rVV10": -6.69, "HSE06-D3(BJ)": -6.92, "rev-vdW-DF2": -6.01, "RPBE": -2.58}], "agreement": {"margin": 0.03, "all methods but RPBE": {"on_each_member's_sign": {"agree": 3, "disagree": 0}, "on_each_pair's_order": {"agree": 2, "disagree": 1}}, "all methods": {"on_each_member's_sign": {"agree": 3, "disagree": 0}, "on_each_pair's_order": {"agree": 2, "disagree": 1}}, "HSE06-D3(BJ) against r²SCAN+rVV10": {"on_each_member's_sign": {"agree": 3, "disagree": 0}, "on_each_pair's_order": {"agree": 3, "disagree": 0}, "mean_difference": -0.247, "mean_absolute_difference_as_percent_of_the_mean_size": 3.9, "mean_absolute_difference_in_changes_between_members_as_percent_of_their_mean_size": 5.3}, "rev-vdW-DF2 against r²SCAN+rVV10": {"on_each_member's_sign": {"agree": 3, "disagree": 0}, "on_each_pair's_order": {"agree": 2, "disagree": 1}, "mean_difference": 0.547, "mean_absolute_difference_as_percent_of_the_mean_size": 8.6, "mean_absolute_difference_in_changes_between_members_as_percent_of_their_mean_size": 33.3}, "RPBE against r²SCAN+rVV10": {"on_each_member's_sign": {"agree": 3, "disagree": 0}, "on_each_pair's_order": {"agree": 2, "disagree": 1}, "mean_difference": 3.73, "mean_absolute_difference_as_percent_of_the_mean_size": 58.4, "mean_absolute_difference_in_changes_between_members_as_percent_of_their_mean_size": 90.7}}}]}